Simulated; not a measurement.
{"formula": "Ca3EuBr8", "space_group": "R-3m", "property": "orbital make-up of the electronic states", "method": {"name": "r²SCAN+rVV10, with Löwdin's projections of the states", "program": "our DFT code", "known_error": "In our tests on 61 crystals, our DFT code and VASP agreed within 0.05 eV on a centre and 1 point on a share nine times in ten, but another choice of orbitals often changes a share by 10 to 60% of itself, and typically moves a centre by 0.1 eV, or by 0.3 for an early metal's d and 0.7 for a metal's p."}, "notes": ["Our DFT code projects the states on free atoms' orbitals, made orthogonal by Löwdin's method, and our own script averages over energy, so counts and shares are approximate.", "A shell's centre is the mean energy of the middle 80% of its filled states, over all its element's atoms, and its marks are the means around their 10% and 90% points. Its count includes its share of the bonds, so a formally empty shell has one too.", "Energies are from the valence-band top, and states are counted down to −12 eV, or −17 for Eu 5d and Br 4p. A shell may have gaps between its marks, so its centre is a mean and needn't be a level. Weight in a distant band can pull a mark far out, and the centre too.", "The shares of the highest filled and the lowest empty state are means over any states that are degenerate with them. Those within 0.3 eV can differ, since a flatter band nearby can outweigh that state.", "The rest of the states lies in shells that aren't named, such as most elements' outer s, or in no orbital, as between the atoms. Most metals' empty p shells aren't projected on, so their neighbours' counts and shares take in part of that weight.", "The empty d shell of Ca is projected on for the shares, and not for the counts.", "The d shells of Ca and Eu are wide enough to take in part of the neighbours' states, so their weight in the filled states can be too high.", "These states are calculated without spin–orbit coupling, which would split Br 4p and Eu 4f.", "The remaining notes are on the crystal's structure and ground state.", "r²SCAN can make the volume of a compound of divalent Eu 5% too small.", "r²SCAN puts europium's filled 4f states too high, so the real gap may be much wider than r²SCAN's.", "r²SCAN+rVV10 can choose the wrong magnetic order, or give one to a crystal that really has none."], "caution": "The crystal's structure or ground state is in some doubt; see the notes after the results.", "structure": {"cell": {"a": 4.275, "c": 74.897}, "sites": [["Ca", "3a", 0, 0, 0], ["Ca", "6c", 0, 0, 0.0826], ["Eu", "3b", 0, 0, 0.5], ["Br", "6c", 0, 0, 0.1891], ["Br", "6c", 0, 0, 0.2712], ["Br", "6c", 0, 0, 0.3538], ["Br", "6c", 0, 0, 0.4364]], "relaxed_in": "r²SCAN+rVV10", "starting_structure": "a calculated one, made by putting other elements into a structure from the Materials Project or the Crystallography Open Database and relaxing it with the learned potential PET-OMat"}, "values": {"filled_shells": {"Eu 5d": {"electrons_per_atom": 1.2, "centre_eV": null, "lower_mark_eV": null, "upper_mark_eV": -4.2}, "Eu 4f": {"electrons_per_atom": 7.0, "centre_eV": -0.15, "lower_mark_eV": -0.2, "upper_mark_eV": -0.1}, "Br 4p": {"electrons_per_atom": 5.6, "centre_eV": -4.73, "lower_mark_eV": -5.6, "upper_mark_eV": -4.0}}, "shares_within_0.3_eV_of_the_valence_band_top_percent": {"Eu 4f": 99, "Br 4p": 1, "Eu 5d": 1}, "shares_within_0.3_eV_of_the_conduction_band_bottom_percent": {"Eu 5d": 82, "Br 4p": 9, "Ca 3d": 1, "Eu 4f": 1, "the rest": 6}, "shares_of_the_highest_filled_state_percent": {"Eu 4f": 96, "Br 4p": 4}, "shares_of_the_lowest_empty_state_percent": {"Eu 5d": 84, "Br 4p": 9, "Ca 3d": 1, "the rest": 6}, "other_spins_edge_below_the_valence_band_top_eV": 3.45, "other_spins_edge_above_the_conduction_band_bottom_eV": 0.53, "top_and_bottom_have_opposite_spins": false}, "ground_state": {"method": "r²SCAN+rVV10", "program": "our DFT code", "energy_above_hull_meV_per_atom": 21, "magnetic_order": "ferromagnetic", "kind_of_order_is_decided_in_this_method": false}, "notes_on_the_results": {"notes": ["Part of Eu 5d lies far down, among the s bands, which pull its lower mark down to −16.8 eV, and can pull its centre too, which comes out at −6.59 eV, so neither is given as a value.", "The remaining notes are on the crystal's structure and ground state.", "The magnetic order is undecided, since the lowest states are too close to rank with confidence."]}, "run_times": {"this_property": ["Our DFT code, r²SCAN+rVV10 single point with density of states, 2 runs (12 atoms, 8×8×8 k-mesh, 15×15×15 k-mesh for the density of states, spin-polarised): 3.5 to 4.9 min each on 16 vCPUs (Intel Xeon).", "Of these, the runs added for the analysis of the shells (methods run: r²SCAN+rVV10) used 78 vCPU-minutes.", "Of these, the runs added for the analysis of the band edges (methods run: r²SCAN+rVV10) used 56 vCPU-minutes.", "A calculation may also rest on runs that weren't added for it."]}}